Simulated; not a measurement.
{"series": "Exchange of hydroxide, oxide or water for C₆H₆O₃, to give Ta(V) with 1 × maltolate, at a net charge of q", "what_changes": "the net charge q, by protons", "about": "These values are gathered from the members' own records, and the series may have further members that aren't given here. A pair of members is compared in the methods that have both. The methods disagree on it if two put it in opposite orders, each by more than any stated margin, and it's otherwise too close to tell if one is within that margin. Signs are counted likewise. A percentage is null where the mean size is within the margin. Agreement between methods doesn't show that they're right.", "quantities": [{"quantity": "log₁₀ K of exchange, with 12 outer waters", "methods_and_checks": ["Single points in def2-TZVPD and SMD water, with any CCSD(T) in a local approximation (DLPNO) and near its basis limit, on B3LYP-D4's structures and vibrations of the lowest forms that a learned potential proposed, at 25 °C. Any CCSD(T) has ωB97M-V's outer waters. All methods share their arrangements, which scatter by about 6 kJ/mol a solute, so small differences between members may be chance. We found too few measured constants of this sort to check it. As a rough guide, this is the check of our binding constants. Against 553 binding constants that were measured, or follow from measured constants, ωB97M-V's values with 12 outer waters were 2.5 powers of ten off on average (50% of their mean size), with a mean error of +1.8.", "The local approximation can err more for a metal's oxo ions than for other species. On seven such reactions it was within 0.04 eV of canonical CCSD(T) for four, and off by 1.0, 2.2 and 2.3 powers of ten for the rest, the last being for HMnO₄'s pKa with no outer waters, which it puts at −2.0 against the canonical −4.3 (about 50% off)."], "members": [{"member": "q = 0", "note": "[TaO(OH)₃(H₂O)₂] + C₆H₆O₃ ⇌ [Ta(C₆H₅O₃)(OH)₄] + 2 H₂O.", "ωB97M-V": 6.7, "PBE0-D3(BJ)": 8.2, "r²SCAN-D4": 7.4}, {"member": "q = −1", "note": "[TaO(OH)₄(H₂O)]⁻ + C₆H₆O₃ ⇌ [TaO(C₆H₅O₃)(OH)₃]⁻ + 2 H₂O.", "ωB97M-V": 7.9, "PBE0-D3(BJ)": 9.7, "r²SCAN-D4": 9.2, "CCSD(T)": 8.9}]}, {"quantity": "log₁₀ K of exchange, with no outer waters", "methods_and_checks": ["Single points in def2-TZVPD and SMD water, with any CCSD(T) in a local approximation (DLPNO) and near its basis limit, on B3LYP-D4's structures and vibrations of the lowest forms that a learned potential proposed, at 25 °C. Each species' form was chosen by ωB97M-V, allowing for outer waters, and so needn't be its lowest without them, or in another method. We found too few measured constants of this sort to check it. As a rough guide, this is the check of our binding constants. Against 553 binding constants that were measured, or follow from measured constants, ωB97M-V's values with no outer waters were 9.3 powers of ten off on average (185% of their mean size), with a mean error of +9.3.", "The local approximation can err more for a metal's oxo ions than for other species. On seven such reactions it was within 0.04 eV of canonical CCSD(T) for four, and off by 1.0, 2.2 and 2.3 powers of ten for the rest, the last being for HMnO₄'s pKa with no outer waters, which it puts at −2.0 against the canonical −4.3 (about 50% off)."], "members": [{"member": "q = 0", "note": "[TaO(OH)₃(H₂O)₂] + C₆H₆O₃ ⇌ [Ta(C₆H₅O₃)(OH)₄] + 2 H₂O.", "ωB97M-V": 9.4, "PBE0-D3(BJ)": 9.7, "r²SCAN-D4": 9.8, "LC-ωPBE-D3(BJ)": 10.1}, {"member": "q = −1", "note": "[TaO(OH)₄(H₂O)]⁻ + C₆H₆O₃ ⇌ [TaO(C₆H₅O₃)(OH)₃]⁻ + 2 H₂O.", "ωB97M-V": 7.9, "PBE0-D3(BJ)": 8.3, "r²SCAN-D4": 8.3, "LC-ωPBE-D3(BJ)": 8.3, "CCSD(T)": 9.0}]}, {"quantity": "the product's shortest bond from the centre to that ligand, in Å", "methods_and_checks": ["B3LYP-D4 in C-PCM water, with no outer waters. Each species' form was chosen by ωB97M-V, allowing for outer waters, and so needn't be its lowest without them, or in another method."], "members": [{"member": "q = 0", "note": "In [Ta(C₆H₅O₃)(OH)₄].", "B3LYP-D4": 2.069}, {"member": "q = −1", "note": "In [TaO(C₆H₅O₃)(OH)₃]⁻.", "B3LYP-D4": 2.104}]}]}